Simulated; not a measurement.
{"formula": "La3CoIn", "space_group": "P1", "property": "plasma frequency and Fermi velocity", "method": {"name": "r²SCAN", "program": "The DFT code and BoltzTraP2 26.3.1", "known_error": "In our tests on 28 metals, its plasma frequencies missed the measured ones by 13% in the median and were mostly too high, most of all in the magnets Fe and FeSn, at 1.7 and 2.6 times the measured."}, "notes": ["BoltzTraP2 interpolated the bands from 1058 irreducible k-points. The sums over the Fermi surface are at 300 K, without spin–orbit coupling. The plasma frequency is Drude's, unscreened. All electrons are taken to have one mean free path λ, which isn't calculated. Correlations that make electrons heavier are left out.", "The remaining notes are on the crystal's structure and ground state.", "r²SCAN puts the magnetic metals Cr, Fe and Co too low in energy beside many of their compounds, so one that has been made can seem unstable, most of all where that element is among its competing phases."], "caution": "The crystal's structure or ground state is in some doubt; see the notes after the results.", "structure": {"cell": {"a": 6.133, "b": 7.069, "c": 7.379, "alpha": 82.68, "beta": 88.86, "gamma": 65.55}, "sites": [["La", "1a", 0, 0, 0], ["La", "1a", 0.0219, 0.5172, 0.3117], ["La", "1a", 0.4128, 0.152, 0.7777], ["La", "1a", 0.5047, 0.6327, 0.5725], ["La", "1a", 0.5446, 0.512, 0.0663], ["La", "1a", 0.9251, 0.0685, 0.4803], ["Co", "1a", 0.0913, 0.3559, 0.063], ["Co", "1a", 0.825, 0.317, 0.7769], ["In", "1a", 0.4671, 0.0431, 0.2498], ["In", "1a", 0.9776, 0.6342, 0.7704]], "relaxed_in": "r²SCAN", "starting_structure": "a calculated one from the Alexandria database"}, "values": {"plasma_frequency_eV": 1.64, "rms_fermi_velocity_1e5_m_per_s": 1.94, "resistivity_times_mean_free_path_1e-16_ohm_m2": 37.9, "lowest_plasma_frequency_eV": 1.41, "highest_plasma_frequency_eV": 1.87, "resistivity_times_mean_free_path_along_best_axis_1e-16_ohm_m2": 30.6, "resistivity_times_mean_free_path_along_worst_axis_1e-16_ohm_m2": 49.7}, "ground_state": {"method": "r²SCAN", "program": "dft", "energy_above_hull_meV_per_atom": 63, "magnetic_order": "none"}, "notes_on_the_results": {"notes": ["The plasma frequency is 1.87 eV at 12° from [01−1], 1.62 at 23° from [011] and 1.41 at 10° from a, with a root mean square of 1.64. On their own k-mesh, these sums have 0.79 states per eV and atom at the Fermi level.", "The resistivity times λ is 30.6 × 10⁻¹⁶ Ω m² at 11° from [01−1], 37.8 at 23° from [011] and 49.7 at 10° from a, with a harmonic mean of 37.9.", "The remaining notes are on the crystal's structure and ground state.", "Another structure of this formula, one built by analogy with a form of La₃CoTl, in space group P6_3/mmc, lies 62 meV per atom below the crystal."]}, "run_times": {"this_property": ["r²SCAN single point with band energies, 5 runs (10 atoms, 180 k-points): from 57 s (bands at 146 k-points) to 3.7 min (bands at 1,058 k-points) on 16 vCPUs (Intel Xeon), summing to 8.7 min.", "BoltzTraP2, band interpolation and Boltzmann transport, 3 runs (10 atoms, 7 bands): from 3 s (146 irreducible k-points) to 5 s (1,058 irreducible k-points) on 4 vCPUs (AMD EPYC), summing to 11 s.", "Together these used 2.3 vCPU-hours."]}}